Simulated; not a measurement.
{"series": "Ions by the loss of Br from SnHₙBr2, in the gas", "what_changes": "the number of H ligands, n", "about": "These values are gathered from the members' own records, and the series may have further members that aren't given here. A pair of members is compared in the methods that have both. The methods disagree on it if two put it in opposite orders, each by more than any stated margin, and it's otherwise too close to tell if one is within that margin. Signs are counted likewise. A percentage is null where the mean size is within the margin. Agreement between methods doesn't show that they're right.", "quantities": [{"quantity": "the threshold at 0 K of dissociative attachment, with the electron on what is lost, in eV", "methods_and_checks": ["A threshold is the least energy that an electron has to bring for the parts at rest, with no barrier or resonance calculated, and a negative one means that the step gives out energy. Single points in PySCF, in a triple-zeta basis with diffuse functions (quadruple zeta for CCSD(T)), on ωB97X-D3(BJ) structures, with a shared spin–orbit shift and, unless the value is vertical, zero-point energy. A member may never have been made. Each ion has the lowest form that any start reached. Other isomers weren't searched for, and may lie lower. Thresholds of attachment aren't checked against measurements."], "members": [{"member": "e⁻ + SnBr2 → SnBr + Br⁻", "ωB97M-V": 0.01, "PBE0-D3(BJ)": 0.1, "r²SCAN-D4": 0.09, "B2GP-PLYP-D3(BJ)": 0.13, "CCSD(T)": 0.03}, {"member": "e⁻ + SnHBr2 → SnHBr + Br⁻", "ωB97M-V": -1.36, "PBE0-D3(BJ)": -1.22, "r²SCAN-D4": -1.17, "B2GP-PLYP-D3(BJ)": -1.33, "CCSD(T)": -1.4}, {"member": "e⁻ + SnH2Br2 → SnH2Br + Br⁻", "ωB97M-V": 0.01, "PBE0-D3(BJ)": 0.04, "r²SCAN-D4": -0.04, "B2GP-PLYP-D3(BJ)": 0.08, "CCSD(T)": 0.05}], "agreement": {"margin": 0.05, "all methods": {"on_each_member's_sign": {"agree": 1, "disagree": 0, "too_close_to_tell": 2}, "on_each_pair's_order": {"agree": 2, "disagree": 0, "too_close_to_tell": 1}}, "PBE0-D3(BJ) against ωB97M-V": {"on_each_member's_sign": {"agree": 1, "disagree": 0, "too_close_to_tell": 2}, "on_each_pair's_order": {"agree": 2, "disagree": 0, "too_close_to_tell": 1}, "mean_difference": 0.0867, "mean_absolute_difference_as_percent_of_the_mean_size": 18.8, "mean_absolute_difference_in_changes_between_members_as_percent_of_their_mean_size": 8.0}, "r²SCAN-D4 against ωB97M-V": {"on_each_member's_sign": {"agree": 1, "disagree": 0, "too_close_to_tell": 2}, "on_each_pair's_order": {"agree": 2, "disagree": 0, "too_close_to_tell": 1}, "mean_difference": 0.0733, "mean_absolute_difference_as_percent_of_the_mean_size": 23.2, "mean_absolute_difference_in_changes_between_members_as_percent_of_their_mean_size": 17.5}, "B2GP-PLYP-D3(BJ) against ωB97M-V": {"on_each_member's_sign": {"agree": 1, "disagree": 0, "too_close_to_tell": 2}, "on_each_pair's_order": {"agree": 2, "disagree": 0, "too_close_to_tell": 1}, "mean_difference": 0.0733, "mean_absolute_difference_as_percent_of_the_mean_size": 15.9, "mean_absolute_difference_in_changes_between_members_as_percent_of_their_mean_size": 6.6}, "CCSD(T) against ωB97M-V": {"on_each_member's_sign": {"agree": 1, "disagree": 0, "too_close_to_tell": 2}, "on_each_pair's_order": {"agree": 2, "disagree": 0, "too_close_to_tell": 1}, "mean_difference": 0.00667, "mean_absolute_difference_as_percent_of_the_mean_size": 7.2, "mean_absolute_difference_in_changes_between_members_as_percent_of_their_mean_size": 5.8}}}, {"quantity": "the threshold at 0 K of dissociative ionisation, in eV", "methods_and_checks": ["A threshold is the least energy that an electron has to bring for the parts at rest, with no barrier or resonance calculated, and a negative one means that the step gives out energy. Single points in PySCF, in a triple-zeta basis with diffuse functions (quadruple zeta for CCSD(T)), on ωB97X-D3(BJ) structures, with a shared spin–orbit shift and, unless the value is vertical, zero-point energy. A member may never have been made. Each ion has the lowest form that any start reached. Other isomers weren't searched for, and may lie lower. The check that follows covers only the members that are marked as within it. On 16 measured thresholds of dissociative ionisation (of halomethanes, three hydrides and three carbonyls), ωB97M-V is off by a mean of 0.25 eV (2.1%), which passes the limit of 3% that was set beforehand, as do its trends."], "members": [{"member": "e⁻ + SnBr2 → SnBr⁺ + Br + 2 e⁻", "ωB97M-V": 10.34, "PBE0-D3(BJ)": 10.48, "r²SCAN-D4": 10.58, "B2GP-PLYP-D3(BJ)": 10.41, "CCSD(T)": 10.39}, {"member": "e⁻ + SnHBr2 → SnHBr⁺ + Br + 2 e⁻", "ωB97M-V": 10.8, "PBE0-D3(BJ)": 10.89, "r²SCAN-D4": 10.96, "B2GP-PLYP-D3(BJ)": 10.82, "CCSD(T)": 10.85}, {"member": "e⁻ + SnH2Br2 → SnH2Br⁺ + Br + 2 e⁻", "ωB97M-V": 10.95, "PBE0-D3(BJ)": 11.03, "r²SCAN-D4": 11.11, "B2GP-PLYP-D3(BJ)": 11.0, "CCSD(T)": 11.03}], "agreement": {"margin": 0.05, "all methods": {"on_each_member's_sign": {"agree": 3, "disagree": 0}, "on_each_pair's_order": {"agree": 3, "disagree": 0}}, "PBE0-D3(BJ) against ωB97M-V": {"on_each_member's_sign": {"agree": 3, "disagree": 0}, "on_each_pair's_order": {"agree": 3, "disagree": 0}, "mean_difference": 0.103, "mean_absolute_difference_as_percent_of_the_mean_size": 1.0, "mean_absolute_difference_in_changes_between_members_as_percent_of_their_mean_size": 9.8}, "r²SCAN-D4 against ωB97M-V": {"on_each_member's_sign": {"agree": 3, "disagree": 0}, "on_each_pair's_order": {"agree": 3, "disagree": 0}, "mean_difference": 0.187, "mean_absolute_difference_as_percent_of_the_mean_size": 1.7, "mean_absolute_difference_in_changes_between_members_as_percent_of_their_mean_size": 13.1}, "B2GP-PLYP-D3(BJ) against ωB97M-V": {"on_each_member's_sign": {"agree": 3, "disagree": 0}, "on_each_pair's_order": {"agree": 3, "disagree": 0}, "mean_difference": 0.0467, "mean_absolute_difference_as_percent_of_the_mean_size": 0.4, "mean_absolute_difference_in_changes_between_members_as_percent_of_their_mean_size": 8.2}, "CCSD(T) against ωB97M-V": {"on_each_member's_sign": {"agree": 3, "disagree": 0}, "on_each_pair's_order": {"agree": 3, "disagree": 0}, "mean_difference": 0.06, "mean_absolute_difference_as_percent_of_the_mean_size": 0.6, "mean_absolute_difference_in_changes_between_members_as_percent_of_their_mean_size": 4.9}}}, {"quantity": "the threshold at 0 K of dissociative attachment, with the electron on what remains, in eV", "methods_and_checks": ["A threshold is the least energy that an electron has to bring for the parts at rest, with no barrier or resonance calculated, and a negative one means that the step gives out energy. Single points in PySCF, in a triple-zeta basis with diffuse functions (quadruple zeta for CCSD(T)), on ωB97X-D3(BJ) structures, with a shared spin–orbit shift and, unless the value is vertical, zero-point energy. A member may never have been made. Each ion has the lowest form that any start reached. Other isomers weren't searched for, and may lie lower. Thresholds of attachment aren't checked against measurements."], "members": [{"member": "e⁻ + SnBr2 → SnBr⁻ + Br", "ωB97M-V": 1.87, "PBE0-D3(BJ)": 1.93, "r²SCAN-D4": 1.92, "B2GP-PLYP-D3(BJ)": 2.0, "CCSD(T)": 1.86}, {"member": "e⁻ + SnHBr2 → SnHBr⁻ + Br", "ωB97M-V": 0.39, "PBE0-D3(BJ)": 0.53, "r²SCAN-D4": 0.57, "B2GP-PLYP-D3(BJ)": 0.47, "CCSD(T)": 0.37}, {"member": "e⁻ + SnH2Br2 → SnH2Br⁻ + Br", "ωB97M-V": 0.64, "PBE0-D3(BJ)": 0.76, "r²SCAN-D4": 0.76, "B2GP-PLYP-D3(BJ)": 0.73, "CCSD(T)": 0.67}], "agreement": {"margin": 0.05, "all methods": {"on_each_member's_sign": {"agree": 3, "disagree": 0}, "on_each_pair's_order": {"agree": 3, "disagree": 0}}, "PBE0-D3(BJ) against ωB97M-V": {"on_each_member's_sign": {"agree": 3, "disagree": 0}, "on_each_pair's_order": {"agree": 3, "disagree": 0}, "mean_difference": 0.107, "mean_absolute_difference_as_percent_of_the_mean_size": 11.0, "mean_absolute_difference_in_changes_between_members_as_percent_of_their_mean_size": 5.4}, "r²SCAN-D4 against ωB97M-V": {"on_each_member's_sign": {"agree": 3, "disagree": 0}, "on_each_pair's_order": {"agree": 3, "disagree": 0}, "mean_difference": 0.117, "mean_absolute_difference_as_percent_of_the_mean_size": 12.1, "mean_absolute_difference_in_changes_between_members_as_percent_of_their_mean_size": 8.8}, "B2GP-PLYP-D3(BJ) against ωB97M-V": {"on_each_member's_sign": {"agree": 3, "disagree": 0}, "on_each_pair's_order": {"agree": 3, "disagree": 0}, "mean_difference": 0.1, "mean_absolute_difference_as_percent_of_the_mean_size": 10.3, "mean_absolute_difference_in_changes_between_members_as_percent_of_their_mean_size": 3.4}, "CCSD(T) against ωB97M-V": {"on_each_member's_sign": {"agree": 3, "disagree": 0}, "on_each_pair's_order": {"agree": 3, "disagree": 0}, "mean_difference": 0.0, "mean_absolute_difference_as_percent_of_the_mean_size": 2.1, "mean_absolute_difference_in_changes_between_members_as_percent_of_their_mean_size": 3.4}}}]}